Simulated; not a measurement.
{"formula": "SrSc2O4", "space_group": "Pnma", "property": "point defect", "of": {"defect": "Sc on Sr's site"}, "method": {"name": "HSE06 supercell at one k-point, with the atoms held where r²SCAN left them after a search in PBEsol, and corrected for its size", "program": "VASP 6.6.1, with our DFT code for the band gap and the permittivities, and pydefect 0.10.1 for the correction"}, "notes": ["Charges from +1 to −1 were calculated, in a supercell of 84 atoms whose images lie 9.6 Å apart. There, at one mean-value k-point, away from Γ, VASP relaxed eleven defect structures with PBEsol, and then, with r²SCAN, the best at each charge that the defect held. A relaxation stops, often at its first step in the second functional, once it is predicted to gain under 4 meV more in the first or 8 meV in the second, and that gain is counted. One that runs out of steps may have up to 50 meV left. The size correction (after Kumagai and Oba) uses a static permittivity of 16 to 21 by axis.", "Only the nearest neighbours are listed, so longer bonds may be left out.", "The remaining notes are on the crystal's structure and ground state.", "The gap in r²SCAN is typically 20 to 30% too narrow, by our tests."], "caution": "Some of these results are doubtful; see the notes after them.", "values": {"host_band_gap_eV": 5.15, "stable_charges": [1, 0], "further_charges_may_be_stable": true, "transition_levels": [{"charges": "+1/0", "above_valence_band_eV": 4.48, "below_conduction_band_eV": 0.67}]}, "structure": {"cell": {"a": 9.696, "b": 3.186, "c": 11.295}, "sites": [["Sr", "4c", 0.2447, 0.25, 0.1537], ["Sc", "4c", 0.0697, 0.25, 0.39], ["Sc", "4c", 0.0787, 0.25, 0.8939], ["O", "4c", 0.0745, 0.25, 0.5737], ["O", "4c", 0.2925, 0.25, 0.8403], ["O", "4c", 0.3835, 0.25, 0.5205], ["O", "4c", 0.4782, 0.25, 0.2834]], "relaxed_in": "r²SCAN", "starting_structure": "a calculated one from the Alexandria database"}, "ground_state": {"method": "r²SCAN", "program": "our DFT code", "energy_above_hull_meV_per_atom": 0, "magnetic_order": "none"}, "notes_on_the_results": {"notes": ["VASP then ran HSE06 on three of the defect's structures and on the perfect cell, with the atoms held. Those are the states that were stable in r²SCAN or might become so, with any other spin that lay lowest in PBEsol but that neither of the two could hold, and the hybrid hasn't tested any other charge. The valence-band top is the perfect cell's highest level, moved by r²SCAN's step from its k-point to the true top, and the gap of 5.2 eV is HSE06's by our DFT code.", "As the Fermi level rises through the gap, the defect's charge goes from +1 to 0. (+1/0) lies 4.48 eV above the valence-band top and 0.67 eV below the conduction-band bottom. No negative state was found to be stable in the gap (but no starting structure put a second electron into the first one's distortion).", "Counting from the valence-band top, the study from r²SCAN's energies, in the same gap, has (+1/0) at 4.00 eV. That study's energy at a charge of 0 isn't plain r²SCAN's, whose self-interaction tends to spread a carrier. The trapped electron's energy is taken from its orbital, as calculated in the same structure without that carrier. Not all of that study's levels are settled.", "At a charge of +1, it has 7 O at 2.11 to 2.86 Å, where Sr had 8 O at 2.52 to 2.70 Å (of which 1 O is now 2.95 Å away), and lies 0.4 Å off the site. At a charge of 0, with one unpaired electron and 80% of the atoms' spin on one Sc, it has 8 O at 2.36 to 2.72 Å, where Sr had 8 O at 2.52 to 2.70 Å.", "With self-interaction taken out, the study in r²SCAN traps an electron 1.16 eV from the conduction-band bottom, at a charge of 0. Methods can differ by half an eV or more on such a carrier, even on one structure.", "Where Sc has a partly filled d or f shell, its levels are less sure, since its structures and spins come from semilocal functionals, and a hybrid too can misplace such a shell. At a charge of −1 the extra electrons spread widely from each of the search's usual starting structures that settled in PBEsol, whose conduction band lies too low. So four distorted starting structures were relaxed again at a k-point where that band lies 0.66 eV higher. None gave a settled structure with those electrons localised in the gap. A DX centre isn't ruled out.", "HSE06 often makes so wide a gap too narrow, by a few tenths of an eV or, in the widest, by over 2 eV, so levels may lie further from one edge or both than is given, and one just inside the true gap may be missed.", "The remaining notes are on the crystal's structure and ground state.", "Only estimates put some other structures of this formula higher, so one may still be lower. They rest partly on a stored DFT result in ABINIT's r²SCAN, shifted by a fit to the scale of our DFT code's r²SCAN, and partly on a structure that a learned potential relaxed, and DFT didn't."], "on_the_method": {"known_error": "This sort of defect wasn't checked systematically, but donors' levels deeper than 0.1 eV were 0.3 eV from measured ones on average, and anion vacancies' 0.5 eV."}}, "run_times": {"this_property": ["Our DFT code, r²SCAN single point (28 atoms, 24 k-points): 12 s on 4 vCPUs (AMD EPYC).", "Our DFT code, HSE06 single point with band energies (28 atoms, 24 k-points, bands at 1 k-point): 1.9 min on 16 vCPUs (AMD EPYC).", "Our DFT code, r²SCAN single point with band energies (28 atoms, 81 k-points, bands at 4 k-points): 7 s on 16 vCPUs (AMD EPYC).", "Our DFT code, r²SCAN DFPT Γ-point phonons, permittivity and Born charges with their ground state (28 atoms, 24 k-points, further k-points of its own for the field's response): 60 s on 16 vCPUs (AMD EPYC).", "pydefect, finite-size charge corrections, 17 runs: 2 to 6 s each on 4 vCPUs (AMD EPYC), summing to 57 s.", "Its runs, timed or not, include those on the perfect crystal, and the semilocal search for the defect's structures."]}}